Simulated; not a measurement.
{"formula": "Ba2RhAu", "space_group": "P2_1/m", "property": "relaxed structure and formation energy", "method": {"name": "r²SCAN", "program": "dft", "known_error": "On alloys and other crystals with few anions or none in our tests, it missed measured formation enthalpies by 0.05 eV per atom and volumes by 1.5% on average. Its competing phases and elements may have used any of our builds. Put on one zero, their energies agreed within 0.13 meV per atom in nine of ten, but about one magnetic run in fifty ended in another state."}, "notes": ["A learned potential took the relaxation's first steps, and DFT finished it. No distortion of lower symmetry was looked for, except any that an order of spins or orbitals brings, so the crystal may be unstable against one.", "The values with spin–orbit coupling rest on a further run, with no atom moved. All the others leave it out.", "The hull is built from a list of measured and predicted phases of these elements, in the same method. Most of those were relaxed by a learned potential and then loosely by DFT, which in a few left the potential's cell as it was.", "In our tests the cohesive energies of 22 transition metals missed by 0.4 eV per atom on average, and a compound carries its elements' errors in proportion.", "The states at the Fermi level are averaged over about 0.1 eV.", "A label such as Ba1 counts that element's sites, in the structure's order.", "The formation energy is relative to bcc Ba, fcc Rh and fcc Au."], "structure": {"cell": {"a": 6.456, "b": 4.548, "c": 8.998, "beta": 111.62}, "sites": [["Ba", "2e", 0.1935, 0.25, 0.4191], ["Ba", "2e", 0.7199, 0.25, 0.942], ["Rh", "2e", 0.1522, 0.25, 0.7812], ["Au", "2e", 0.6387, 0.25, 0.2865]], "relaxed_in": "r²SCAN", "before_relaxation": {"source": "a calculated one from the Alexandria database", "space_group": "P2_1/m", "cell": {"a": 6.426, "b": 4.646, "c": 9.061, "beta": 110.49}, "sites": [["Ba", "2e", 0.1982, 0.25, 0.4217], ["Ba", "2e", 0.7211, 0.25, 0.938], ["Rh", "2e", 0.1538, 0.25, 0.7801], ["Au", "2e", 0.6424, 0.25, 0.2848]]}}, "values": {"formation_energy_eV_per_atom": -0.481, "energy_above_hull_meV_per_atom": 25, "cohesive_energy_eV_per_atom": 3.72, "band_gap_eV": 0.0, "states_at_fermi_level_per_eV_per_atom": 0.15, "unenhanced_sommerfeld_coefficient_mJ_per_K2_per_mol_of_atoms": 0.36, "density_g_per_cm3": 7.77, "volume_Å3_per_atom": 30.7, "magnetic_order": "none", "formation_energy_with_spin_orbit_eV_per_atom": -0.479, "band_gap_with_spin_orbit_eV": 0.0, "states_at_fermi_level_with_spin_orbit_per_eV_per_atom": 0.15, "dimensions_of_bonding": 3, "is_polar": false, "nearest_neighbours_Å": {"Rh–Au": 2.82, "Ba–Rh": 3.23}, "neighbours": {"Ba1": "3 Rh (2 at 3.23 and 1 at 3.37 Å), 4 Au (1 at 3.33, 2 at 3.35 and 1 at 3.49 Å) and 7 Ba at 4.03 to 4.32 Å", "Ba2": "4 Rh (2 at 3.25, 1 at 3.41 and 1 at 3.59 Å), 3 Au (1 at 3.33 and 2 at 3.35 Å) and 7 Ba at 4.06 to 4.26 Å", "Rh": "2 Au at 2.82 Å (107° apart) and 7 Ba at 3.23 to 3.59 Å", "Au": "2 Rh at 2.82 Å (107° apart) and 7 Ba (2 at 3.33, 4 at 3.35 and 1 at 3.49 Å)"}, "lowest_mixture_of_other_formulas": [{"formula": "BaAu", "space_group": "Pnma", "share_of_atoms": 0.5, "formation_energy_eV_per_atom": -0.789, "structure_is_from": "the Materials Project"}, {"formula": "BaRh", "space_group": "R-3m", "share_of_atoms": 0.5, "formation_energy_eV_per_atom": -0.223, "structure_is_from": "Alexandria"}], "energy_above_that_mixture_meV_per_atom": 25}, "notes_on_the_results": {"notes": ["Another structure of this formula, one built by analogy with a form of Mg₂RhAu, in space group Fm-3m, lies 92 meV per atom above the crystal.", "No lower state came from starting with parallel spins.", "It has no gap, as the valence and conduction bands overlap, by at least 0.27 eV.", "With spin–orbit coupling it has no gap, as the valence and conduction bands overlap by at least 0.16 eV. Without it there is none, as they overlap by at least 0.27 eV. The two overlaps come from different k-points, so a change in them needn't all be the coupling's."]}, "run_times": {"relaxation_and_ground_state": ["The learned potential PET-MAD, first guess at the structure, which DFT may not use (8 atoms): 17 s on 4 vCPUs (Intel Xeon).", "r²SCAN single point, 5 runs (8 atoms): from 11 s (140 k-points, light settings) to 24 s (140 k-points, spin-polarised, light settings) on 4 vCPUs, summing to 77 s.", "r²SCAN single point (8 atoms, 336 k-points): 8 s on 16 vCPUs (AMD EPYC).", "r²SCAN relaxation (8 atoms, 72 k-points, 6 steps): 8 s on 16 vCPUs (AMD EPYC).", "r²SCAN single point with band energies, 2 runs (8 atoms, 200 k-points): 7 s (bands at 45 k-points) and 13 s (bands at 272 k-points) on 16 vCPUs (AMD EPYC).", "r²SCAN single point with band energies (8 atoms, 200 k-points, bands at 30 k-points): 23 s on 4 vCPUs (AMD EPYC).", "r²SCAN single point with density of states (8 atoms, 96 k-points, 768-point k-mesh for the density of states): 12 s on 16 vCPUs (AMD EPYC).", "r²SCAN+SOC single point with density of states (8 atoms, 96 k-points, 768-point k-mesh for the density of states): 3.8 min on 16 vCPUs (Intel Xeon).", "r²SCAN+SOC single point with band energies (8 atoms, 96 k-points, bands at 16 k-points): 10 s on 16 vCPUs (AMD EPYC).", "Together these used 84 vCPU-minutes."]}}